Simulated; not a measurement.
{"material": "amorphous Ge₁₈Sb₁₇Se₆₅", "family": "infrared chalcogenide glasses", "design": {"base": "Se", "second": "Ge", "second_percent": 18, "third": "Sb", "third_percent": 17, "fourth": null, "fourth_percent": 0}, "nominal_atomic_percent": {"Ge": 18.0, "Sb": 17.0, "Se": 65.0}, "method": "One cell of this glass, which learned potentials quenched from the melt and DFT then relaxed. One cell's values scatter about the glass's. The melts were cooled under a load, which was chosen to bring six trial glasses near their measured densities. So fast a quench leaves more disorder than a real glass has, and the composition may really crystallise or unmix. VASP then calculated the cells in r²SCAN+rVV10 at one k-point, without spin. A cell counts as relaxed if no force is over 0.15 eV/Å. A learned potential proposes how the ions follow a strain or a field, and directions in which it slides are pinned. That can leave one cell's modulus a fifth too high. The moduli are Voigt's averages, an upper bound. Neighbours are counted within 0.4 Å of the sum of their covalent radii but not across four-membered rings, and their means are over the atoms. The mean bond length averages each kind of bond's median. The formation energy is from the elements' crystals and molecules, whose runs had their own cutoff and k-meshes, with no correction. The electrons' responses are plain r²SCAN's. The spectrum is of independent electrons on a finer mesh, with the empty bands raised by HSE06's shift. Tauc's line is fitted where α is 100,000 to 400,000 per cm. The index is at 1550 nm, from that spectrum alone. The index leaves out the defects' absorption, below the Tauc gap or under 0.25 eV in r²SCAN. A nearly gapless cell's index can be a fifth from the others'.", "check_against_measurements": {"summary": "Against measurements on chalcogenide films and glasses, this method's mean error, and its root-mean-square error in a change, were: density 3% low and 4% (32 cases, and 1 with no value); Young's modulus 14% low and 20% (32 cases); index 7% high and 11% (18 cases); dielectric constant κ 4% high and 24% (8 cases, and 2 with no value); Tauc gap 22% low and 29% (27 cases). Over amorphous materials of all sorts, they were 1% high and 2% for 50 bond lengths, and 1% high and 13% for 53 coordination numbers. Between like materials the Tauc gap did no better than predicting no change. There were too few cases to judge dielectric constant κ. No formation energy or thermal conductivity was compared.", "properties": {"density": {"bar": "met", "least_change_taken_as_resolved": "10%"}, "Young's modulus": {"bar": "missed, with an error in a change of 20%, against a bar of 13% and 44% for predicting no change", "least_change_taken_as_resolved": "22%"}, "refractive index": {"bar": "missed, with an error in a change of 11%, against a bar of 3.5% and 22% for predicting no change", "least_change_taken_as_resolved": "13%"}, "mean bond length": {"bar": "missed, with an error in a change of 2.7% among films, against a bar of 2% and 22% for predicting no change", "least_change_taken_as_resolved": "4%"}, "mean coordination number": {"bar": "missed, with an error in a change of 13% (15% among films), against a bar of 10% and 69% for predicting no change", "least_change_taken_as_resolved": "17%"}}, "failed": {"Tauc gap, between like materials": "an error in a change of 29%, against a bar of 9% and 24% for predicting no change"}}, "atoms_in_the_cell": {"Ge": 18, "Sb": 16, "Se": 64}, "density_g_per_cm3": 4.486, "youngs_modulus_gpa": 13.501, "mean_coordination": 2.571, "mean_bond_length_angstrom": 2.474, "formation_energy_ev_per_atom": -0.197, "static_dielectric_constant": 11.862, "refractive_index": 2.654, "tauc_gap_ev": 1.706, "bulk_modulus_gpa": 12.975, "shear_modulus_gpa": 5.089, "electronic_dielectric_constant": 6.804, "hse06_gap_between_levels_at_gamma_ev": 1.603, "failures": [], "structure_from_the_learned_potential": {"cubic_cell_side_angstrom": 14.428, "positions_angstrom": {"Ge": [[0.483, 11.64, 3.66], [5.141, 6.371, 11.375], [1.984, 4.332, 11.901], [4.01, 2.122, 2.907], [1.236, 2.087, 9.142], [13.436, 5.347, 13.839], [11.959, 11.42, 3.154], [2.441, 0.584, 12.247], [6.079, 14.409, 11.768], [8.83, 5.378, 3.261], [8.534, 6.094, 10.241], [12.014, 1.621, 8.623], [8.369, 8.436, 7.47], [8.188, 8.675, 4.365], [2.097, 5.389, 4.045], [8.406, 14.122, 14.406], [5.21, 10.134, 8.544], [9.919, 3.442, 6.437]], "Sb": [[8.422, 11.251, 12.799], [7.064, 2.387, 4.133], [2.1, 9.546, 9.732], [9.968, 14.163, 10.344], [8.765, 12.548, 3.24], [6.459, 7.594, 14.147], [13.427, 9.132, 0.796], [7.236, 13.01, 7.174], [2.945, 8.969, 4.603], [10.2, 5.753, 13.108], [1.782, 5.248, 7.375], [13.856, 12.152, 8.733], [13.619, 9.236, 11.565], [0.513, 2.204, 0.573], [11.928, 3.777, 3.464], [0.919, 1.102, 4.28]], "Se": [[10.239, 13.07, 13.276], [7.534, 1.394, 13.027], [10.57, 14.41, 7.76], [5.738, 5.209, 13.347], [11.72, 10.63, 8.695], [5.234, 8.64, 12.117], [6.352, 5.743, 9.432], [12.702, 6.564, 1.269], [14.099, 1.52, 7.469], [9.911, 6.903, 8.474], [0.453, 0.097, 13.434], [9.585, 9.799, 5.92], [6.637, 10.154, 3.25], [9.294, 4.135, 11.302], [10.328, 10.52, 1.813], [4.659, 2.185, 5.157], [6.571, 5.004, 3.454], [4.254, 8.469, 0.877], [7.432, 9.605, 9.303], [2.963, 4.2, 2.209], [0.92, 8.976, 13.471], [9.334, 7.582, 2.575], [2.497, 0.344, 2.373], [1.352, 5.462, 13.875], [2.074, 0.043, 9.967], [12.469, 6.193, 11.851], [5.187, 14.255, 8.222], [10.91, 12.897, 4.658], [3.709, 5.869, 5.717], [13.382, 9.995, 4.458], [2.94, 6.013, 10.531], [10.787, 11.648, 10.586], [4.195, 13.662, 13.074], [0.33, 4.459, 5.311], [1.423, 7.486, 3.134], [7.704, 3.073, 6.867], [3.942, 11.305, 10.166], [3.49, 2.68, 12.658], [2.627, 10.982, 2.964], [6.977, 7.298, 5.91], [12.659, 3.125, 13.99], [9.861, 3.807, 1.828], [0.228, 11.638, 11.154], [3.887, 8.22, 8.24], [6.978, 13.912, 4.781], [5.402, 11.265, 6.499], [5.873, 1.748, 1.643], [13.689, 12.357, 1.759], [11.812, 9.837, 13.337], [5.118, 8.257, 3.048], [8.851, 7.691, 11.985], [9.319, 0.382, 2.008], [6.921, 12.303, 0.284], [12.208, 1.014, 10.877], [10.323, 5.48, 5.186], [13.353, 1.344, 2.534], [11.051, 1.885, 5.017], [0.894, 10.33, 7.573], [7.111, 12.454, 10.878], [11.287, 3.861, 8.33], [5.988, 1.347, 9.81], [0.129, 3.57, 10.638], [3.024, 3.064, 7.972], [0.392, 13.259, 5.381]]}}, "structure_relaxed_by_dft": {"cubic_cell_side_angstrom": 14.543, "positions_angstrom": {"Ge": [[0.465, 11.741, 3.698], [5.153, 6.417, 11.493], [2.016, 4.385, 12.029], [4.09, 2.188, 2.945], [1.263, 2.115, 9.261], [13.535, 5.4, 13.929], [12.024, 11.506, 3.193], [2.49, 0.635, 12.384], [6.138, 14.529, 11.844], [8.99, 5.42, 3.324], [8.556, 6.157, 10.316], [12.12, 1.633, 8.715], [8.396, 8.486, 7.532], [8.263, 8.69, 4.406], [2.112, 5.426, 4.051], [8.429, 14.218, 14.523], [5.23, 10.197, 8.599], [10.065, 3.46, 6.465]], "Sb": [[8.47, 11.354, 12.86], [7.182, 2.443, 4.139], [2.104, 9.633, 9.79], [10.017, 14.285, 10.399], [8.788, 12.673, 3.291], [6.5, 7.573, 14.328], [13.414, 9.229, 0.727], [7.3, 13.049, 7.247], [2.861, 8.996, 4.607], [10.267, 5.779, 13.167], [1.745, 5.241, 7.425], [13.969, 12.248, 8.762], [13.706, 9.257, 11.599], [0.559, 2.268, 0.609], [12.115, 3.819, 3.506], [0.937, 1.116, 4.337]], "Se": [[10.276, 13.183, 13.375], [7.603, 1.388, 13.118], [10.696, 14.52, 7.828], [5.722, 5.223, 13.458], [11.737, 10.838, 8.689], [5.298, 8.672, 12.293], [6.356, 5.815, 9.532], [12.75, 6.638, 1.211], [14.23, 1.558, 7.587], [9.937, 6.961, 8.54], [0.52, 0.143, 13.6], [9.602, 9.87, 5.984], [6.71, 10.142, 3.267], [9.296, 4.183, 11.367], [10.472, 10.581, 1.791], [4.787, 2.273, 5.189], [6.716, 5.046, 3.447], [4.32, 8.518, 0.925], [7.453, 9.661, 9.365], [3.086, 4.284, 2.238], [0.848, 9.034, 13.542], [9.464, 7.627, 2.629], [2.544, 0.416, 2.436], [1.34, 5.516, 14.0], [2.115, 0.081, 10.104], [12.55, 6.183, 11.914], [5.269, 14.342, 8.292], [10.941, 12.948, 4.716], [3.656, 5.953, 5.778], [13.476, 10.107, 4.518], [2.957, 6.056, 10.628], [10.93, 11.79, 10.67], [4.251, 13.792, 13.155], [0.324, 4.52, 5.324], [1.436, 7.49, 3.071], [7.842, 3.096, 6.879], [3.99, 11.36, 10.256], [3.526, 2.732, 12.819], [2.587, 11.016, 2.975], [7.038, 7.321, 5.95], [12.813, 3.159, 14.125], [10.018, 3.849, 1.893], [0.201, 11.678, 11.19], [3.9, 8.3, 8.265], [7.079, 14.018, 4.862], [5.428, 11.363, 6.559], [5.915, 1.814, 1.628], [13.767, 12.488, 1.825], [11.84, 9.838, 13.332], [5.122, 8.317, 3.14], [8.908, 7.731, 12.081], [9.335, 0.365, 2.025], [6.973, 12.368, 0.252], [12.252, 1.021, 10.984], [10.487, 5.519, 5.247], [13.5, 1.393, 2.55], [11.223, 1.918, 5.045], [0.966, 10.474, 7.615], [7.15, 12.559, 10.951], [11.378, 3.872, 8.405], [6.014, 1.351, 9.882], [0.158, 3.579, 10.784], [3.015, 3.059, 8.001], [0.437, 13.381, 5.42]]}}, "run_times": ["melt and quench on a learned NEP in LAMMPS, and an anneal on PET-MAD-S 1.6, 6 runs (98 to 102 atoms): 834 to 883 s each on 4 vCPUs (AMD EPYC).", "r²SCAN+rVV10 relaxation in VASP, 6 runs (98 to 102 atoms): 378 to 1,311 s each on 16 vCPUs (AMD EPYC, Intel Xeon).", "r²SCAN response to a field in VASP, 4 runs (98 to 102 atoms): 921 to 1,994 s each on 16 vCPUs (AMD EPYC, Intel Xeon).", "r²SCAN+rVV10 force constants in VASP, 4 runs (98 to 102 atoms): 414 to 654 s each on 16 vCPUs (AMD EPYC, Intel Xeon).", "r²SCAN+rVV10 elastic constants in VASP, 6 runs (98 to 102 atoms): 692 to 1,683 s each on 16 vCPUs (AMD EPYC, Intel Xeon).", "HSE06 levels in VASP, 4 runs (98 to 102 atoms): 95 to 159 s each on 16 vCPUs (AMD EPYC, Intel Xeon).", "r²SCAN optical spectrum in VASP, 4 runs (98 to 102 atoms): 358 to 599 s each on 16 vCPUs (AMD EPYC, Intel Xeon)."]}